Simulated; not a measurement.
{"formula": "Sr3Ir4Ge4", "space_group": "Immm", "property": "plasma frequency and Fermi velocity", "method": {"name": "r²SCAN", "program": "The DFT code and BoltzTraP2 26.3.1", "known_error": "In our tests on 28 metals, its plasma frequencies missed the measured ones by 13% in the median and were mostly too high, most of all in the magnets Fe and FeSn, at 1.7 and 2.6 times the measured."}, "notes": ["BoltzTraP2 interpolated the bands from 410 irreducible k-points. The sums over the Fermi surface are at 300 K, without spin–orbit coupling. The plasma frequency is Drude's, unscreened. All electrons are taken to have one mean free path λ, which isn't calculated. Correlations that make electrons heavier are left out."], "structure": {"cell": {"a": 4.147, "b": 4.39, "c": 25.332}, "sites": [["Sr", "2a", 0, 0, 0], ["Sr", "4j", 0.5, 0, 0.146], ["Ir", "4i", 0, 0, 0.2492], ["Ir", "4j", 0.5, 0, 0.3994], ["Ge", "4i", 0, 0, 0.4487], ["Ge", "4j", 0.5, 0, 0.3011]], "relaxed_in": "r²SCAN", "starting_structure": "a calculated one from the Alexandria database"}, "values": {"plasma_frequency_eV": 2.95, "rms_fermi_velocity_1e5_m_per_s": 4.14, "resistivity_times_mean_free_path_1e-16_ohm_m2": 25.6, "lowest_plasma_frequency_eV": 2.16, "highest_plasma_frequency_eV": 4.06, "resistivity_times_mean_free_path_along_best_axis_1e-16_ohm_m2": 14.8, "resistivity_times_mean_free_path_along_worst_axis_1e-16_ohm_m2": 52.0}, "ground_state": {"method": "r²SCAN", "program": "dft", "energy_above_hull_meV_per_atom": 51, "magnetic_order": "none"}, "notes_on_the_results": {"notes": ["The plasma frequency is 4.06 eV along a, 2.23 along b and 2.16 along c, with a root mean square of 2.95. On their own k-mesh, these sums have 0.41 states per eV and atom at the Fermi level.", "The resistivity times λ is 14.8 × 10⁻¹⁶ Ω m² along a, 33.0 along b and 52.0 along c, with a harmonic mean of 25.6.", "The remaining notes are on the crystal's structure and ground state.", "The crystal lies 51 meV per atom above another structure of this formula, one built by analogy with a form of Sr₃Ir₄Sn₄, in space group I-43m."]}, "run_times": {"this_property": ["r²SCAN single point with band energies, 5 runs (11 atoms, 200 k-points): from 9 s (bands at 410 k-points) to 42 s (bands at 320 k-points) on 16 vCPUs, summing to 1.7 min.", "BoltzTraP2, band interpolation and Boltzmann transport, 3 runs (11 atoms, 8 bands): from 4 s (75 irreducible k-points) to 7 s (410 irreducible k-points) on 4 vCPUs (Intel Xeon), summing to 15 s.", "Together these used 28 vCPU-minutes."]}}